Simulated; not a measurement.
{"formula": "BaGa2As2", "space_group": "P2_1/c", "property": "point defect", "of": {"defect": "Te on As's site", "site": ["As", "4e", 0.2351, 0.6805, 0.0488]}, "method": {"name": "r²SCAN+rVV10 supercell at one k-point, searched from several starting structures in PBEsol, corrected for its size, and set against HSE06's band edges", "program": "VASP 6.6.1, with our DFT code for the band edges and the permittivity, and pydefect 0.10.1 for the correction", "known_error": "Twenty donors' levels were 0.15 eV from measured ones on average, but the seven deeper than 0.1 eV were 0.4 off and the worst 1.4; formation energies were 0.5 eV off for Schottky and Frenkel pairs, nearly all in halides, and a like calculation of neutral oxygen vacancies was 0.8 eV off."}, "notes": ["Charges from +1 to −1 were calculated, in a supercell of 60 atoms whose images lie 9.9 Å apart. There, at one mean-value k-point, away from Γ, VASP relaxed twelve defect structures with PBEsol, and then, with r²SCAN+rVV10, the best at each charge that the defect held. A relaxation stops, often at its first step in the second functional, once it is predicted to gain under 4 meV more in the first or 8 meV in the second, and that gain is counted. One that runs out of steps may have up to 50 meV left. The size correction (after Kumagai and Oba) uses a static permittivity of 18 to 21 by axis. Of two sites it is on the one that is lowest at a charge of +1, by 0.03 eV in PBEsol. Its other charges were started only there, and on another site its levels may differ.", "Only the nearest neighbours are listed, so longer bonds may be left out.", "The remaining notes are on the crystal's structure and ground state.", "The gap in r²SCAN+rVV10 is typically 20 to 30% too narrow, by our tests."], "caution": "The crystal's structure or ground state is in some doubt; see the notes after the results.", "structure": {"cell": {"a": 7.475, "b": 9.888, "c": 7.627, "beta": 115.39}, "sites": [["Ba", "4e", 0.0867, 0.1009, 0.2808], ["Ga", "4e", 0.4378, 0.0137, 0.7593], ["Ga", "4e", 0.4446, 0.7101, 0.8691], ["As", "4e", 0.2351, 0.6805, 0.0488], ["As", "4e", 0.2881, 0.1106, 0.9695]], "relaxed_in": "r²SCAN+rVV10", "starting_structure": "a measured one from the Crystallography Open Database"}, "values": {"host_band_gap_eV": 1.73, "stable_charges": [1, -1], "further_charges_may_be_stable": true, "transition_levels": [{"charges": "+1/-1", "above_valence_band_eV": 1.51, "below_conduction_band_eV": 0.22}], "formation_energy_with_fermi_level_at_valence_band_top_eV": {"+1": 0.6, "0": 2.13, "-1": 3.63}, "formation_energy_with_fermi_level_in_mid_gap_eV": 1.47, "growth_for_these_energies": {"favours_the_defect": "most", "chemical_potentials_from_elements_at_0_K_eV": {"Te": -1.92, "As": -0.8}, "in_equilibrium_with": ["solid GaAs from the Materials Project", "solid BaGa₄ from the Materials Project", "solid BaTe from the Materials Project"]}, "capture_of_a_carrier": {"charge_before": -1, "captures": "hole", "zero_phonon_line_eV": 1.5, "relaxation_energy_eV": 0.33, "mean_phonon_energy_meV": 15, "huang_rhys_factor": 21.7, "classical_barrier_to_nonradiative_capture_eV": 1.01, "emission_peak_if_radiative_eV": 1.16, "emission_width_at_300_K_eV": 0.31}}, "ground_state": {"method": "r²SCAN+rVV10", "program": "our DFT code", "energy_above_hull_meV_per_atom": 0, "magnetic_order": "none"}, "notes_on_the_results": {"notes": ["Aligned by the mean electrostatic potential, HSE06's valence-band top lies 0.13 eV below r²SCAN+rVV10's, and its conduction-band bottom 0.15 eV above r²SCAN+rVV10's, whose gap is 1.45 eV with the supercell's settings. Unless it is said below, a deep level stays put while those edges move, so its depth changes by that edge's shift.", "The level (+1/−1) takes more than one electron at once, but there the charge 0 lies 0.02 eV higher, so near that a negative U isn't shown.", "At a charge of +1, it has 3 Ga at 2.73 to 2.82 Å, where As had 3 Ga at 2.50 to 2.54 Å. At a charge of −1, it has 3 Ga at 2.70 to 2.90 Å, where As had 3 Ga at 2.50 to 2.54 Å.", "At a charge of −1 the defect can capture a hole from the valence-band top, which frees 1.50 eV. The atoms then move, by 5.2 amu^½ Å in mass-weighted distance, and give 0.33 eV to phonons, so the emission peaks at 1.16 eV. Of that relaxation, 0.05 eV is the correction for the cell's size, mostly for the ions' polarisation beyond it. The motion and its forces are only those within the cell. By the forces that set off that motion, the phonons' mean energy is 15 meV, and so the Huang–Rhys factor is 22. That makes the band 0.17 eV wide at half its height in the cold, and 0.31 eV at 300 K. The two states' parabolas cross 1.0 eV up, which is the classical barrier to capture without light. Any error in HSE06's gap passes into these energies. This capture is at the level (0/−1), 1.50 eV above the valence-band top and 0.23 eV below the conduction-band bottom. That isn't among the levels above, since the state at a charge of 0 misses being stable by 0.02 eV where it comes nearest. In that state, with one unpaired electron and 49% of the atoms' spin on two Ga and two As, it has 3 Ga at 2.72 to 2.84 Å, where As had 3 Ga at 2.50 to 2.54 Å. Stiff modes rule the phonons' mean energy, so the Huang–Rhys factor is a lower bound. In our tests in GaN, this method's emission peaks were 0.15 to 0.9 eV too low.", "The remaining notes are on the crystal's structure and ground state.", "Learned potentials relaxed some other structures of this formula and put them higher, and DFT didn't calculate them, so one may still be lower."]}, "run_times": {"this_property": ["Our DFT code, r²SCAN single point, 2 runs (20 atoms): 14 s (3×3×3 k-mesh) and 37 s (90 k-points) on 4 vCPUs.", "Our DFT code, r²SCAN single point with band energies, 4 runs (20 atoms): from 20 s (3×3×3 k-mesh, bands at 26 k-points) to 63 s (3×3×3 k-mesh, bands at 44 k-points) on 4 vCPUs, summing to 2.4 min.", "Our DFT code, r²SCAN single point with band energies, 2 runs (20 atoms, 3×3×3 k-mesh): 9 s (bands at 17 k-points) and 13 s (bands at 44 k-points) on 16 vCPUs (AMD EPYC).", "Our DFT code, HSE06 single point with band energies (20 atoms, 3×3×3 k-mesh, bands at 4 k-points): 3.0 min on 32 vCPUs (AMD EPYC).", "Our DFT code, r²SCAN DFPT Γ-point phonons, permittivity and Born charges with their ground state (20 atoms, 45 k-points, 144-point k-mesh for the density and further k-points of its own for the field's response): 14 s on one H100 GPU.", "pydefect, finite-size charge corrections, 12 runs: 2 to 3 s each on 4 vCPUs (AMD EPYC), summing to 35 s.", "Its runs, timed or not, include those on the perfect crystal, and any on an element, but not those behind its hull of competing phases."]}}